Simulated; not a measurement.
{"formula": "Sr2Rh4InSb3", "space_group": "P-4m2", "property": "Mössbauer parameters", "of": {"nucleus": "121Sb"}, "method": {"name": "r²SCAN", "program": "dft", "known_error": "In our tests its isomer shifts missed 16 measured ones by 0.5 mm/s on average, and its quadrupole couplings missed 83 measured ones of various elements, three of them Sb's, by 10% in the median."}, "notes": ["The parameters are for atoms at rest. Velocities are for the γ ray of 37.13 keV. The coupling is eQVzz, for the ground level's tabulated quadrupole moment Q of −543 mb (Stone, IAEA, INDC(NDS)-0833, 2021). A site's number counts its element's sites in the structure's order.", "The hyperfine field rests on the calculated magnetic order, leaves out its orbital and dipolar parts, and isn't given as a value. At Sb in Pd₂MnSb it was 15% too large (Phys. Rev. C 13, OSTI 7362589).", "The isomer shift is against InSb, from the density at the nucleus by a straight line that is fitted to the measured shifts of 16 sites. In our tests that line put InSb itself at +0.47 mm/s, and not at zero. How well it ranks similar crystals hasn't been tested.", "Spin–orbit coupling is left out, which can move the gradients at and beside In and Sb. In our tests it moved some heavy elements' by next to nothing, and Bi's in Bi₂Se₃ by over half.", "The gradients are those of the magnetic state, whose order, uneven filling of the orbitals or slight distortion can give a site a gradient or an asymmetry that the structure's symmetry forbids."], "caution": "The crystal's structure or ground state is in some doubt; see the notes after the results.", "structure": {"cell": {"a": 4.533, "c": 10.712}, "sites": [["Sr", "2g", 0, 0.5, 0.2472], ["Rh", "1a", 0, 0, 0], ["Rh", "1b", 0.5, 0.5, 0], ["Rh", "2g", 0, 0.5, 0.6308], ["In", "1c", 0.5, 0.5, 0.5], ["Sb", "1d", 0, 0, 0.5], ["Sb", "2g", 0, 0.5, 0.8724]], "relaxed_in": "r²SCAN", "starting_structure": "a calculated one from the Alexandria database"}, "values": {"sites": {"Sb1": {"isomer_shift_mm_per_s": 1.69, "quadrupole_coupling_mm_per_s": 4.73, "Vzz_1e21_V_per_m2": -10.8, "asymmetry": 0, "Vzz_axis": "along c", "contact_hyperfine_field_T": null}, "Sb2": {"isomer_shift_mm_per_s": 1.85, "quadrupole_coupling_mm_per_s": 2.25, "Vzz_1e21_V_per_m2": -5.13, "asymmetry": 0.42, "Vzz_axis": "along c (towards a neighbouring Rh)", "contact_hyperfine_field_T": null}}, "mean_isomer_shift_mm_per_s": 1.8}, "ground_state": {"method": "r²SCAN", "program": "dft", "energy_above_hull_meV_per_atom": 0, "magnetic_order": "ferromagnetic", "kind_of_order_is_decided_in_this_method": false}, "notes_on_the_results": {"notes": ["At Sb1 the calculation gives a contact hyperfine field of −0.7 T, counted as positive along the crystal's net spin moment.", "At Sb2 the calculation gives a contact hyperfine field of +4.6 T, counted as positive along the crystal's net spin moment.", "By Löwdin's projections, Sb1's valence shell holds 1.44 s and 3.34 p electrons, of which the p orbital along the axis of Vzz holds 1.21 electrons, and the two across it 1.06 each on average; Sb2's valence shell holds 1.46 s and 3.38 p electrons, of which the p orbital along the axis of Vzz holds 1.12 electrons, and the two across it 1.13 each on average. These counts move charge from anions to cations, so they compare only between sites with like neighbours, and to about 0.03 electron. In our tests an imbalance of under 0.2 electron followed the gradient poorly. In a few test crystals an s electron was worth about −19 mm/s of shift, and a p electron +1.", "The remaining notes are on the crystal's structure and ground state.", "The magnetic order is undecided, since the lowest states are too close to rank with confidence. DFT often gives a metal weak moments that the real one lacks, so this one's may not be real."]}, "run_times": {"this_property": ["r²SCAN single point with electric field gradients, 2 runs (10 atoms, spin-polarised): 55 s (784 k-points) and 1.8 min (1,800 k-points) on 16 vCPUs (AMD EPYC).", "r²SCAN single point (10 atoms, 512 k-points, spin-polarised): 53 s on 16 vCPUs (AMD EPYC).", "Together these used 58 vCPU-minutes."]}}